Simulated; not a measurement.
{"formula": "Cu6TaNbSe8", "space_group": "F-43m", "property": "spin–orbit splittings at the band edges", "method": {"name": "r²SCAN with spin–orbit coupling", "program": "dft", "known_error": "In our tests on 11 semiconductors with no atom heavier than tellurium, r²SCAN's split-off energies were typically 5% under the measured ones (in Carrier and Wei, arXiv:cond-mat/0403409), while its gaps are usually too narrow, and its spin splittings have had only one test against measurement (Sakano et al., arXiv:1205.3005)."}, "notes": ["The bands, and so the gap, were made self-consistent with spin–orbit coupling, with no atom moved.", "Coordinates of k are in the reciprocal axes of the conventional cell.", "The remaining notes are on the crystal's structure and ground state.", "r²SCAN puts Cu's and Ag's filled d levels too high, so such a compound's gap is typically 0.6 to 1.1 eV too narrow, and can close."], "caution": "Some of these results are doubtful; see the notes after them.", "values": {"r²SCAN_gap_without_the_coupling_eV": 1.63, "r²SCAN_gap_with_the_coupling_eV": 1.61, "valence_top_at": "Γ", "conduction_bottom_at": "near k = (0.98, 0.02, 0.02)", "valence_spin_splitting_meV": 0, "conduction_spin_splitting_meV": 4, "conduction_spin_splitting_coefficient_α_eV_Å": 0.12}, "structure": {"cell": {"a": 11.33}, "sites": [["Cu", "24f", 0.2503, 0, 0], ["Ta", "4a", 0, 0, 0], ["Nb", "4b", 0.5, 0.5, 0.5], ["Se", "16e", 0.1245, 0.1245, 0.1245], ["Se", "16e", 0.6247, 0.6247, 0.6247]], "relaxed_in": "r²SCAN", "starting_structure": "a calculated one from the Materials Project"}, "ground_state": {"method": "r²SCAN", "program": "dft", "energy_above_hull_meV_per_atom": 0, "magnetic_order": "none"}, "notes_on_the_results": {"notes": ["Without the coupling, the valence edge at Γ is a threefold level. With it, the second pair of levels there lies under 1 meV lower than the first, and the third 51 meV lower. The closest fit to one threefold level has a split-off energy of 51 meV. That doesn't count as a value, since without the coupling another level lies 303 meV lower, and the coupling here may be strong enough to mingle the two.", "Without the coupling, the conduction edge isn't a threefold level that lies clear of the other bands, so it gets no split-off energy.", "Spins at the valence edge: the band's two branches lie within 1 meV of each other. At Γ the level is fourfold, or nearly, so no one linear coefficient describes it.", "Spins at the conduction edge: the band's two branches lie 4.1 meV apart. The edge lies 0.020 Å⁻¹ from X, where time reversal makes them meet, and under 1 meV lower than the band there. Near X they part by 2αk, with a linear coefficient α of 0.12 eV Å across [1 0 0] and next to nothing along it. The spins turn the opposite way to k as k goes round the point, in Dresselhaus's pattern. Their component along any one axis makes up at most 50% of their squared length, with each direction of k weighted by its splitting squared. The points that are equivalent to it, or nearly, have other axes, and over them all the share is 33%. Rashba's pattern makes up 0% of the spins' squared length, with the same weights."]}, "run_times": {"this_property": ["r²SCAN+SOC single point with band energies (16 atoms, 3×3×3 k-mesh, with a search for the band edges over many further k-points): 50 s on 16 vCPUs (AMD EPYC)."]}}